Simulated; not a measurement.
{"formula": "LaSbO4", "space_group": "I4_1/a", "property": "electric field gradients and quadrupole couplings", "method": {"name": "r²SCAN", "program": "dft", "known_error": "In our tests on 74 crystals, 83 quadrupole couplings of various elements lay typically 10% from the measured ones, and within 25% four times in five, though small ones can be far off."}, "notes": ["The gradients are for atoms at rest. Vzz is the tensor's principal value of largest size. A coupling is the size of eQVzz/h, for the isotope's tabulated quadrupole moment Q (Stone, IAEA, INDC(NDS)-0833, 2021).", "Spin–orbit coupling is left out, which can move the gradients at and beside Sb. In our tests it moved some heavy elements' by next to nothing, and Bi's in Bi₂Se₃ by over half.", "The remaining notes are on the crystal's structure and ground state.", "The gap in r²SCAN is typically 20 to 30% too narrow, by our tests."], "caution": "The crystal's structure or ground state is in some doubt; see the notes after the results.", "structure": {"origin_choice": 2, "cell": {"a": 5.425, "c": 11.72}, "sites": [["La", "4a", 0, 0.25, 0.125], ["Sb", "4b", 0, 0.25, 0.625], ["O", "16f", 0.1647, 0.0039, 0.7102]], "relaxed_in": "r²SCAN", "starting_structure": "a calculated one from the Alexandria database"}, "values": {"sites": {"La": {"Vzz_1e21_V_per_m2": -2.58, "asymmetry": 0.0, "isotope": "139La", "quadrupole_coupling_size_MHz": 12.9, "highest_NQR_line_MHz": 2.75}, "Sb": {"Vzz_1e21_V_per_m2": 7.03, "asymmetry": 0.0, "Vzz_axis": "along c", "isotope": "121Sb", "quadrupole_coupling_size_MHz": 92.3, "highest_NQR_line_MHz": 27.7}, "O": {"Vzz_1e21_V_per_m2": 11.8, "asymmetry": 0.05, "isotope": "17O", "quadrupole_coupling_size_MHz": 7.31, "highest_NQR_line_MHz": 2.19}}}, "ground_state": {"method": "r²SCAN", "program": "dft", "energy_above_hull_meV_per_atom": 52, "magnetic_order": "none"}, "notes_on_the_results": {"notes": ["By Löwdin's projections, Sb's p orbital along the axis of Vzz holds 0.59 electrons, and the two across it 0.59 each on average. These counts move charge from anions to cations, so they compare only between sites with like neighbours, and to about 0.03 electron. In our tests an imbalance of under 0.2 electron followed the gradient poorly.", "The remaining notes are on the crystal's structure and ground state.", "The crystal lies 52 meV per atom above another structure of this formula, one from the Materials Project in space group P2_1/c."]}, "run_times": {"this_property": ["r²SCAN single point with electric field gradients (12 atoms, 245 k-points): 12 s on 4 vCPUs (Intel Xeon).", "r²SCAN single point (12 atoms, 245 k-points): 16 s on 4 vCPUs (Intel Xeon).", "Together these used 1.9 vCPU-minutes."]}}